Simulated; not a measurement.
{"formula": "C24H32CdN4O14S2", "space_group": "P-1", "property": "refractive index and optical absorption", "method": {"name": "r²SCAN+rVV10 by independent particles, moved to HSE06's gap, without excitons, local fields, phonons or spin–orbit coupling", "program": "dft", "known_error": "In our tests on 54 crystals with direct gaps over 1.2 eV, it missed the refractive index measured below the gap by 3% on average, while Abbe numbers were about a quarter too high, and absorption near the edge was often only half the measured."}, "notes": ["Local fields would lower the index and the absorption most for light polarised perpendicular to its chains.", "The onsets share the error of HSE06's gap. In our tests on 150 semiconductors to which it gave 1 to 4 eV, HSE06 missed the measured gap by 0.3 eV on average, and was up to about 1 eV too narrow in ionic ones.", "Coordinates of k are in the reciprocal axes of the conventional cell.", "The remaining notes are on the crystal's structure and ground state.", "The gap in r²SCAN+rVV10 is typically 20 to 30% too narrow, by our tests."], "values": {"refractive_index_at_long_wavelengths": 1.73, "electronic_permittivity": 2.99, "refractive_index_at_589_nm": 1.77, "refractive_index_at_589_nm_by_polarisation": {"at 24° from c": 1.55, "at 29° from a": 1.81, "at 47° from b": 1.94}, "birefringence_at_long_wavelengths": 0.333, "birefringence_at_589_nm": 0.392, "abbe_number": 20, "onset_of_direct_absorption_at_1_per_μm_eV": 4.08, "onset_above_band_gap_eV": 0.18, "onset_of_direct_absorption_at_10_per_μm_eV": 4.22, "direct_absorption_at_589_nm_per_μm": 0, "efficiency_of_an_ideal_solar_cell_0.5_μm_thick_by_direct_absorption_percent": 0.0}, "structure": {"cell": {"a": 6.66, "b": 10.318, "c": 11.445, "alpha": 76.49, "beta": 74.61, "gamma": 81.12}, "sites": [["N", "2i", 0.1787, 0.7934, 0.0482], ["N", "2i", 0.4177, 0.3203, 0.2454], ["H", "2i", 0.0654, 0.1031, 0.625], ["H", "2i", 0.0921, 0.3002, 0.8783], ["H", "2i", 0.0677, 0.79, 0.6599], ["H", "2i", 0.085, 0.1379, 0.18], ["H", "2i", 0.0818, 0.483, 0.2043], ["H", "2i", 0.1132, 0.6821, 0.774], ["H", "2i", 0.1313, 0.7053, 0.4757], ["H", "2i", 0.2174, -0.0033, 0.1894], ["H", "2i", 0.2504, 0.9021, 0.4507], ["H", "2i", 0.2862, 0.5558, 0.5587], ["H", "2i", 0.2634, 0.3157, 0.2514], ["H", "2i", 0.2978, 0.9317, 0.5689], ["H", "2i", 0.333, 0.3433, 0.9445], ["H", "2i", 0.466, 0.8703, -0.0184], ["H", "2i", 0.4825, 0.3625, 0.6596], ["H", "2i", 0.5019, 0.2322, 0.2705], ["Cd", "1a", 0, 0, 0], ["C", "2i", -0.003, 0.6878, 0.4476], ["C", "2i", 0.0606, 0.4421, 0.5309], ["C", "2i", 0.0761, 0.6862, 0.1087], ["C", "2i", 0.1137, 0.2023, 0.6102], ["C", "2i", 0.1755, 0.5646, 0.1553], ["C", "2i", 0.2358, 0.4577, 0.5709], ["C", "2i", 0.2872, 0.2207, 0.6482], ["C", "2i", 0.3483, 0.3487, 0.6287], ["C", "2i", 0.3871, 0.7819, 0.0304], ["C", "2i", 0.3921, 0.5527, 0.1378], ["C", "2i", 0.4985, 0.6636, 0.0728], ["C", "2i", 0.4814, 0.5725, 0.8144], ["O", "2i", -0.0013, 0.739, 0.7413], ["O", "2i", 0.145, 0.0639, 0.1353], ["O", "2i", 0.2002, 0.8938, 0.5397], ["O", "2i", 0.3083, 0.0776, 0.8639], ["O", "2i", 0.2899, 0.5701, 0.8316], ["O", "2i", 0.4008, 0.9643, 0.6893], ["O", "2i", 0.3667, 0.8857, 0.29], ["S", "2i", 0.4164, 0.0835, 0.7333]], "relaxed_in": "r²SCAN+rVV10", "starting_structure": "a measured one from the Crystallography Open Database"}, "ground_state": {"method": "r²SCAN+rVV10", "program": "dft", "energy_above_hull_meV_per_atom": 166, "magnetic_order": "none"}, "notes_on_the_results": {"notes": ["Every transition is moved up by 0.78 eV, which makes the least direct gap 3.90 eV, as in HSE06. That is also its band gap.", "The transition across r²SCAN+rVV10's least direct gap, at the zone-boundary point k = (0, 0.5, 0.5), is weak: its Kane energy 2|p|²/m is 0.02 eV, as a mean over polarisations. The first transition at that point whose mean Kane energy is 1 eV or more lies 0.49 eV higher.", "Some polarisation reaches 1 per μm at 3.91 eV, and at 4.54 eV all of them do, a spread of 0.63 eV. The first polarisation lies at 41° from c and the last at 27° from a, 52° apart. In between, the strongest absorption falls back to 0.13 per μm, at 4.03 eV.", "Up to 11 eV, the mean ε₂, smoothed by 0.1 eV, has 5 peaks, of which the lowest in energy and the most prominent are 3.8 at 4.3 eV, 3.1 at 5.7 eV, 1.7 at 6.7 eV and 1.6 at 7.8 eV.", "The remaining notes are on the crystal's structure and ground state.", "Its volume ends 8% smaller than in the measured structure from which it began. The calculation leaves out thermal and zero-point expansion."]}, "run_times": {"this_property": ["HSE06 single point with band energies (77 atoms, 12 k-points, bands at 6 k-points): 38 s on 32 vCPUs (AMD EPYC).", "r²SCAN+rVV10 single point with independent-particle optics (77 atoms, 24 k-points, 12-point k-mesh for the optics, 313 bands, k·p interpolation between the k-points): 81 s on 16 vCPUs (AMD EPYC).", "r²SCAN+rVV10 single point with independent-particle optics (77 atoms, 24 k-points, 1 k-point for the optics, 106 empty bands): 48 s on 16 vCPUs (AMD EPYC).", "Together these used 55 vCPU-minutes."]}}